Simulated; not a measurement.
{"formula": "LaMgCu4", "space_group": "F-43m", "property": "orbital make-up of the electronic states", "method": {"name": "r²SCAN, with Löwdin's projections of the states", "program": "our DFT code", "known_error": "In our tests on 61 crystals, our DFT code and VASP agreed within 0.05 eV on a centre and 1 point on a share nine times in ten, but another choice of orbitals often changes a share by 10 to 60% of itself, and typically moves a centre by 0.1 eV, or by 0.3 for an early metal's d and 0.7 for a metal's p."}, "notes": ["Our DFT code projects the states on free atoms' orbitals, made orthogonal by Löwdin's method, and our own script averages over energy, so counts and shares are approximate.", "A shell's centre is the mean energy of the middle 80% of its filled states, over all its element's atoms, and its marks are the means around their 10% and 90% points. Its count includes its share of the bonds, so a formally empty shell has one too.", "Energies are from the Fermi level, and states are counted down to −12 eV, or −17 for La 5d. A shell may have gaps between its marks, so its centre is a mean and needn't be a level. Weight in a distant band can pull a mark far out, and the centre too.", "Densities of states are of both spins, and are converged to about 5%, except beside narrow peaks and in dips. Those at the Fermi level are averaged over about 0.1 eV, so beside a steep edge they take in its tail.", "The d shell of La is wide enough to take in part of the neighbours' states, so its weight in the filled states and at the Fermi level can be too high.", "The f shell of La is empty in the free atom, so its count is mixed in from other states, and its weight in the filled states and at the Fermi level depends much on the projection."], "caution": "Some of these results are doubtful; see the notes after them.", "structure": {"cell": {"a": 7.338}, "sites": [["La", "4a", 0, 0, 0], ["Mg", "4c", 0.25, 0.25, 0.25], ["Cu", "16e", 0.6221, 0.6221, 0.6221]], "relaxed_in": "r²SCAN", "starting_structure": "a calculated one from the Alexandria database"}, "values": {"filled_shells": {"La 5d": {"electrons_per_atom": 3.0, "centre_eV": -2.58, "lower_mark_eV": -4.9, "upper_mark_eV": -0.4}, "La 4f": {"electrons_per_atom": 0.2, "centre_eV": -1.94, "lower_mark_eV": -3.9, "upper_mark_eV": -0.2}, "Cu 3d": {"electrons_per_atom": 9.7, "centre_eV": -3.1, "lower_mark_eV": -4.0, "upper_mark_eV": -2.2}}, "states_at_the_fermi_level_per_eV_per_atom": 0.49, "mean_states_per_eV_per_atom_in_ranges_from_the_fermi_level": {"−1.5 to 0 eV": 0.39, "−0.3 to 0 eV": 0.44, "0 to 0.3 eV": 0.5, "0 to 1.5 eV": 0.41}, "shares_at_the_fermi_level_percent": {"La 5d": 27, "Cu 3d": 16, "La 4f": 5, "the rest": 51}, "states_at_the_fermi_level_per_eV_per_atom_of_its_element": {"La 5d": 0.81, "La 4f": 0.15, "Cu 3d": 0.12}}, "ground_state": {"method": "r²SCAN", "program": "our DFT code", "energy_above_hull_meV_per_atom": 23, "magnetic_order": "none"}, "notes_on_the_results": {"notes": ["Within 1.5 eV of the Fermi level the density of states, per eV and atom and averaged over about 0.1 eV, is highest (0.76) at −0.55 eV. It stays above half of that from −0.83 to −0.38 eV. Within 1.5 eV of the Fermi level it is lowest (0.20) at −1.25 eV.", "The rest of the states lies in shells that aren't named, such as most elements' outer s, or in no orbital, as between the atoms. At the Fermi level it is so large that the named shells are a poor description. Most metals' empty p shells aren't projected on, so their neighbours' counts and shares take in part of that weight."]}, "run_times": {"this_property": ["Our DFT code, r²SCAN single point with density of states (6 atoms, 9×9×9 k-mesh, 16×16×16 k-mesh for the density of states): 32 s on 4 vCPUs (AMD EPYC)."]}}